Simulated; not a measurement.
{"material": "monolayer WS₂ on In(001)", "family": "contacts to monolayer semiconductors", "design": {"channel": "WS2", "contact": "In", "face": "(001)"}, "system": "monolayer WS₂ on In(001)", "channel": "WS₂", "contact": "In", "contact_structure": "body-centred tetragonal", "contact_face": "(001)", "method": "One unstrained sheet on a slab of the contact, relaxed in r²SCAN+rVV10 by our DFT code, with 0.1 eV of Gaussian smearing, from a structure that the learned potential PET-MAD had chosen and relaxed. The free sheet's HSE06 band edges, with spin–orbit shifts from r²SCAN in VASP, are placed by the electrostatic potential at the sheet's innermost atoms. The values are the cells' weighted mean.", "check_against_measurements": {"summary": "Against published spectra of 18 monolayers on clean conductors (such as those of Bruix et al.), hole barriers were 0.20 eV off (root mean square, and 0.64 at worst), and the change from one channel to another 0.13 eV off, while three monolayer transistors' electron barriers (Xing et al. and Liu et al.) were 0.16 to 0.63 eV under the calculated ones. The change from one contact to another is much less sure: in those spectra it was 0.23 eV off, no better than predicting no change (0.20), and in devices, mostly of thicker flakes that were calculated as one sheet, it was 0.34 eV off against 0.42, a gain that rests on one laboratory's series, with only 5 of 14 large calculated changes measured at half their size or more. One more measured contact gave no result, as its relaxation didn't settle. A later comparison, with one spectrum each of MoSSe, WSSe, PtTe₂, phosphorene, arsenene and PbI₂ (such as that of Sakano et al.), was worse: their hole barriers were 0.38 eV off (0.73 for phosphorene), and a change of channel 0.41 eV, against 0.73 for predicting none. Beyond those, only the dichalcogenides of Mo and W, PtSe₂, InSe and GaSe were compared. The other properties, the metallic compounds and most of the other contacts weren't.", "properties": {"electron barrier": {"bar": "missed, with an error of 0.23 eV in a change of contact in spectra, against 0.20 for predicting no change, though it met the bar in devices and, over all the spectra, for a change of channel", "least_change_taken_as_resolved": "0.45 eV"}, "hole barrier": {"bar": "missed, with an error of 0.23 eV in a change of contact in spectra, against 0.20 for predicting no change, though it met the bar in devices and, over all the spectra, for a change of channel", "least_change_taken_as_resolved": "0.45 eV"}}, "failed": {"a barrier's change between two contacts, against spectra": "an error in a change of 0.23 eV, against a bar of 0.40 and 0.20 for predicting no change, though it beat that against devices"}}, "limits": "This is an ideal, clean and static contact to an undoped sheet, unlike a metal that is evaporated straight onto one. The free sheet's edges are moved rigidly, which leaves out the contact's screening of the gap and the mixing of their states. Barriers read from transistors can be far lower. Only pure Fe, Co and Ni have spin, and no charge density wave is looked for, though a contact's free top layer can relax into one. The sheet can shift one thin slab's work function by up to about 0.3 eV.", "definitions": "The electron barrier is the sheet's conduction edge less the Fermi level, and the hole barrier the Fermi level less its valence edge. The spacing is between the two facing planes of atoms. The work of separation parts the two without letting either relax.", "free_sheet": {"structure": "2H", "lattice_A": [3.17, 3.17], "ionisation_energy_eV": 5.89, "electron_affinity_eV": 3.823}, "values": {"electron_barrier_eV": 0.492, "hole_barrier_eV": 1.575, "work_function_of_slab_underside_eV": 4.066, "vacuum_level_change_on_adding_sheet_eV": 0.274, "rigid_work_of_separation_J_per_m2": 0.377, "spacing_between_outer_planes_A": 3.235}, "cells": [{"contact_thickness": "4 planes", "contact_strains": [0.0261, -0.0126], "area_A2": 52.2, "weight": 0.5, "values": {"electron_barrier_eV": 0.462, "hole_barrier_eV": 1.604, "work_function_of_slab_underside_eV": 4.045, "vacuum_level_change_on_adding_sheet_eV": 0.265, "rigid_work_of_separation_J_per_m2": 0.369, "spacing_between_outer_planes_A": 3.248}, "largest_force_eV_per_A": 0.006, "structure_from_learned_potential": {"cell_A": [[3.17, 0.0, 0.0], [0.0, 16.469, 0.0], [0.0, 0.0, 27.642]], "symbols": ["W", "S", "S", "W", "S", "S", "W", "S", "S", "W", "S", "S", "W", "S", "S", "W", "S", "S", "In", "In", "In", "In", "In", "In", "In", "In", "In", "In", "In", "In", "In", "In", "In", "In", "In", "In", "In", "In"], "positions_A": [[2.359, 8.88, 19.062], [2.358, 10.708, 20.631], [2.36, 10.712, 17.504], [3.942, 11.625, 19.066], [3.943, 13.453, 20.638], [3.942, 13.46, 17.515], [2.359, 14.373, 19.075], [2.358, 16.203, 20.642], [2.36, 16.203, 17.518], [3.942, 17.119, 19.077], [3.943, 18.951, 20.641], [3.943, 18.947, 17.515], [2.358, 19.864, 19.074], [2.357, 21.697, 20.636], [2.358, 21.69, 17.505], [3.942, 22.607, 19.067], [3.943, 24.437, 20.63], [3.943, 24.434, 17.5], [0.232, 13.204, 14.462], [-0.146, 9.936, 14.45], [0.013, 6.572, 14.44], [0.188, 3.223, 14.453], [-0.21, -0.045, 14.439], [1.585, 11.529, 11.891], [1.585, 8.235, 11.891], [1.585, 4.941, 11.891], [1.585, 1.647, 11.891], [1.585, 14.822, 11.891], [3.17, 9.882, 9.462], [3.17, 6.588, 9.462], [3.17, 3.294, 9.462], [3.17, 0.0, 9.462], [3.17, 13.176, 9.462], [1.585, 8.235, 7.0], [1.585, 4.941, 7.0], [1.585, 1.647, 7.0], [1.585, 14.822, 7.0], [1.585, 11.529, 7.0]]}, "structure_after_dft": {"cell_A": [[3.17, 0.0, 0.0], [0.0, 16.469, 0.0], [0.0, 0.0, 27.642]], "symbols": ["W", "S", "S", "W", "S", "S", "W", "S", "S", "W", "S", "S", "W", "S", "S", "W", "S", "S", "In", "In", "In", "In", "In", "In", "In", "In", "In", "In", "In", "In", "In", "In", "In", "In", "In", "In", "In", "In"], "positions_A": [[2.362, 8.882, 19.162], [2.36, 10.701, 20.739], [2.36, 10.723, 17.609], [3.944, 11.626, 19.184], [3.946, 13.45, 20.758], [3.946, 13.463, 17.63], [2.362, 14.371, 19.199], [2.36, 16.205, 20.758], [2.36, 16.197, 17.63], [3.944, 17.116, 19.192], [3.946, 18.957, 20.74], [3.947, 18.935, 17.61], [2.361, 19.861, 19.17], [2.36, 21.698, 20.722], [2.359, 21.685, 17.59], [3.944, 22.606, 19.155], [3.946, 24.433, 20.721], [3.947, 24.441, 17.589], [0.045, 13.181, 14.358], [-0.014, 9.894, 14.364], [-0.034, 6.59, 14.368], [0.071, 3.284, 14.364], [-0.051, -0.008, 14.356], [1.585, 11.529, 11.872], [1.585, 8.235, 11.872], [1.585, 4.941, 11.872], [1.585, 1.647, 11.872], [1.585, 14.822, 11.872], [3.17, 9.882, 9.328], [3.17, 6.588, 9.328], [3.17, 3.294, 9.328], [3.17, 0.0, 9.328], [3.17, 13.176, 9.328], [1.585, 8.235, 6.862], [1.585, 4.941, 6.862], [1.585, 1.647, 6.862], [1.585, 14.822, 6.862], [1.585, 11.529, 6.862]]}}, {"contact_thickness": "5 planes", "contact_strains": [0.0261, -0.0126], "area_A2": 52.2, "weight": 0.5, "values": {"electron_barrier_eV": 0.521, "hole_barrier_eV": 1.545, "work_function_of_slab_underside_eV": 4.088, "vacuum_level_change_on_adding_sheet_eV": 0.284, "rigid_work_of_separation_J_per_m2": 0.385, "spacing_between_outer_planes_A": 3.222}, "largest_force_eV_per_A": 0.037, "structure_from_learned_potential": {"cell_A": [[3.17, 0.0, 0.0], [0.0, 16.469, 0.0], [0.0, 0.0, 30.136]], "symbols": ["W", "S", "S", "W", "S", "S", "W", "S", "S", "W", "S", "S", "W", "S", "S", "W", "S", "S", "In", "In", "In", "In", "In", "In", "In", "In", "In", "In", "In", "In", "In", "In", "In", "In", "In", "In", "In", "In", "In", "In", "In", "In", "In"], "positions_A": [[2.339, 2.889, 21.554], [2.338, 4.72, 23.116], [2.34, 4.717, 19.987], [3.922, 5.632, 21.55], [3.924, 7.459, 23.119], [3.923, 7.466, 19.994], [2.339, 8.378, 21.556], [2.337, 10.204, 23.13], [2.339, 10.213, 20.005], [3.921, 11.124, 21.567], [3.923, 12.954, 23.136], [3.922, 12.955, 20.012], [2.338, 13.87, 21.571], [2.337, 15.704, 23.133], [2.339, 15.697, 20.007], [3.922, 16.615, 21.565], [3.924, 18.45, 23.123], [3.925, 18.439, 19.993], [0.122, 13.15, 16.901], [-0.101, 9.914, 16.906], [0.103, 6.639, 16.915], [0.012, 3.295, 16.899], [-0.11, -0.05, 16.907], [1.585, 11.529, 14.38], [1.585, 8.235, 14.38], [1.585, 4.941, 14.38], [1.585, 1.647, 14.38], [1.585, 14.822, 14.38], [3.17, 9.882, 11.917], [3.17, 6.588, 11.917], [3.17, 3.294, 11.917], [3.17, 0.0, 11.917], [3.17, 13.176, 11.917], [1.585, 8.235, 9.463], [1.585, 4.941, 9.463], [1.585, 1.647, 9.463], [1.585, 14.822, 9.463], [1.585, 11.529, 9.463], [3.17, 6.588, 7.0], [3.17, 3.294, 7.0], [3.17, 0.0, 7.0], [3.17, 13.176, 7.0], [3.17, 9.882, 7.0]]}, "structure_after_dft": {"cell_A": [[3.17, 0.0, 0.0], [0.0, 16.469, 0.0], [0.0, 0.0, 30.136]], "symbols": ["W", "S", "S", "W", "S", "S", "W", "S", "S", "W", "S", "S", "W", "S", "S", "W", "S", "S", "In", "In", "In", "In", "In", "In", "In", "In", "In", "In", "In", "In", "In", "In", "In", "In", "In", "In", "In", "In", "In", "In", "In", "In", "In"], "positions_A": [[2.341, 2.893, 21.558], [2.339, 4.716, 23.128], [2.338, 4.731, 19.993], [3.923, 5.638, 21.571], [3.925, 7.452, 23.156], [3.925, 7.484, 20.025], [2.341, 8.383, 21.603], [2.339, 10.203, 23.183], [2.339, 10.221, 20.053], [3.923, 11.127, 21.624], [3.925, 12.964, 23.182], [3.925, 12.95, 20.052], [2.341, 13.871, 21.612], [2.34, 15.718, 23.154], [2.339, 15.686, 20.022], [3.924, 16.617, 21.58], [3.925, 18.456, 23.126], [3.926, 18.439, 19.992], [0.057, 13.176, 16.795], [-0.045, 9.897, 16.795], [0.032, 6.617, 16.817], [0.033, 3.3, 16.799], [-0.068, -0.008, 16.798], [1.585, 11.529, 14.36], [1.585, 8.235, 14.36], [1.585, 4.941, 14.36], [1.585, 1.647, 14.36], [1.585, 14.822, 14.36], [3.17, 9.882, 11.9], [3.17, 6.588, 11.9], [3.17, 3.294, 11.9], [3.17, 0.0, 11.9], [3.17, 13.176, 11.9], [1.585, 8.235, 9.46], [1.585, 4.941, 9.46], [1.585, 1.647, 9.46], [1.585, 14.822, 9.46], [1.585, 11.529, 9.46], [3.17, 6.588, 7.049], [3.17, 3.294, 7.049], [3.17, 0.0, 7.049], [3.17, 13.176, 7.049], [3.17, 9.882, 7.049]]}}], "run_times": ["starting structure from the learned potential PET-MAD, 2 runs (38 to 43 atoms): 27 to 28 s each on 16 vCPUs (AMD EPYC, Intel Xeon).", "r²SCAN+rVV10 relaxation in our DFT code, 2 runs (38 to 43 atoms): 148 to 429 s each on 16 vCPUs (AMD EPYC, Intel Xeon).", "r²SCAN+rVV10 single point in our DFT code, 2 runs (38 to 43 atoms): 84 to 136 s each on 16 vCPUs (AMD EPYC).", "r²SCAN+rVV10 single points on the whole and its two parts in our DFT code, 2 runs (38 to 43 atoms): 132 to 173 s each on 16 vCPUs (AMD EPYC)."]}